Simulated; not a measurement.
{"fragment": "Ir(C2H4)2Cp", "formula": "IrC9H13", "covered_by": "(Cp)*, 3 in the cell, or 1.6 a nm²", "abbreviations": {"Cp": "cyclopentadienyl, C5H5"}, "face": "Ir(211)", "about": "Part of a network of reactions for the thermal atomic layer deposition of Ir on itself. The slab was cut from the crystal at rev-vdW-DF2's lattice (a = 3.859 Å), and is 8.5 Å thick, with its lowest 50% of atoms held. It has (111) terraces three atoms wide, between (100) steps. In rev-vdW-DF2's tests of this slab with Cl, CO and an adatom, a finer k-mesh than the energies' moved an energy of adsorption by up to 0.008 eV (0.4%), a wider cell (where the site was the same) by 0.009 eV (0.5%), and more held layers by 0.02 eV (1.2%), where the percentages are of those energies' mean size.", "method": "Plane-wave PAW DFT in our DFT code. rev-vdW-DF2 made the structures and vibrations, from starts that learned potentials proposed, and r²SCAN+rVV10, optB88-vdW and RPBE are single points on those structures. optB88-vdW is close kin to rev-vdW-DF2, so their agreement shows little. RPBE has no dispersion, so it binds large fragments too weakly, to the slab and to each other. A star marks what is adsorbed. Energies are electronic, with no zero-point energy unless they say so. PET-MAD ran with D3 dispersion. The slab is Ir120, with its lowest 60 atoms held, in a cell of 1.82 nm² by 25 Å, with a dipole correction. Its k-mesh is 2×2 shifted for structures and 2×2 shifted for energies, which are extrapolated from a Gaussian smearing of 0.2 eV. Each energy had a search for lower electronic states. rev-vdW-DF2's also tested for a magnet, and the other methods have spin only where it found one. In a bond or a structure the slab's atoms are marked (s) and the layer's (l), and z is from the slab's highest atom under the layer alone. Atoms count as bonded within 1.22 times the sum of their covalent radii plus 0.1 Å, and hollows of different stacking aren't told apart. Wavenumbers are with the slab held still, so by the reduced mass the stretch of a bond to one of its atoms is too low, by up to about half where that atom is much the lighter. The layer is held still too, so the stretch of a heavy atom's bond to one of its light atoms can be several times too low. The layer's copies are spectators, and whatever the equation names is added to them. Every structure has that same count, which stay whole on the slab but are arranged anew, and its energy is taken against the layer alone, as its own search arranged it, which needn't be the lowest way. What is added can squeeze the spectators into the rest of a small cell, which can cost more than on a wide face at this coverage. Only a metal atom that is added, bare or in a complex, may bond to spectators, and not if one of its ligands is their like. Any other bond to one counts as another species, and so as another step. Whether such a layer would form, or last at a process's temperature, isn't tested here.", "the_layer_alone_in_rev-vdW-DF2": {"copies_by_their_bonds": {"C to 1 Ir (×5)": 3}}, "known_errors": ["Against 9 binding energies of H, O and small molecules on Ru, Rh and Ir, derived from measurements, the mean absolute error was 0.33 eV (29% of the mean size) in rev-vdW-DF2, 0.49 (43%) in r²SCAN+rVV10, 0.33 (29%) in optB88-vdW and 0.29 (25%) in RPBE. In rev-vdW-DF2, all of them were too strong. RPBE's error is mostly that of NH₃ and two alkanes, which it binds too weakly or not at all. In rev-vdW-DF2, 7 differences between them of over 0.2 eV (0.61 on average) were 25% off, and 100% had the right sign. So rev-vdW-DF2 missed our pass mark (0.2 eV and 25%, with differences under 50% off and 85% right in sign). Trends between faces are barely tested. No measured case had a halogen, a precursor or a large ligand, or was on Mo or a compound.", "In all 26 whole reactions that were checked against tabulated enthalpies (of metal halides, carbonyls and RuO₄), all four methods put the way from the gaseous precursor to the film too far uphill, by a mean 1.6 to 1.9 eV a molecule (47% to 57% of the mean size). Their spread doesn't show this error, and how it's shared among the steps is unknown.", "That check is of clean faces. Among spectators only two values were checked, water's binding among O on Ru and CO's barrier to burning among O on Rh (with 0.44 of a layer, against the measured 0.5), and the mean absolute error was 0.18 eV (20% of the mean size) in rev-vdW-DF2, 0.33 (37%) in r²SCAN+rVV10, 0.18 (21%) in optB88-vdW and 0.27 (30%) in RPBE. These are too few for a pass.", "A lower arrangement may exist. A fragment that is no step's reactant has seldom had such a start.", "Of 161 random states and tops on covered faces, a search twice as long from another seed found one lower by over 0.1 eV for 29 (18%), by 1.12 eV at most, and only a higher one for 25. It found one for 1 of the 2 that had none.", "In 14 random cases with no spin in the narrower cells, VASP's r²SCAN+rVV10 gave the saddles' heights over their two ends within 0.008 eV of this program's on average (1.0% of their mean size), and 0.04 eV at worst."], "search": "The learned potential PET-MAD relaxed 56 starts, and then 32 changes to the lowest. The starts brought the free molecule down onto the layer or into a hole in it, or took its poses from the clean face, so a lower form may lie behind a barrier. One more had DFT's state on the clean face, held while the spectators settled. Some were set aside, as it broke up (1 start). Another learned potential relaxed the lowest again. DFT relaxed 5 of the proposed structures.", "reaction": "Ir(C2H4)2Cp(g) → Ir(C2H4)2(Cp)*", "its_energy_eV": {"covered": {"rev-vdW-DF2": -2.96, "r²SCAN+rVV10": -3.6, "optB88-vdW": -2.81, "RPBE": 0.7, "range": "4.30 eV, 171% of their mean size (0.79 eV without RPBE)", "signs": "differ, but only by RPBE's"}}, "entrance": "PET-MAD pressed the molecule through the layer onto the slab and lifted it off in several ways, and DFT relaxed only the highest point of the lowest one or two, with the height of its centre held and springs that keep its bonds from stretching far, which can raise it. A point whose layer then moved by over 0.8 Å is passed over, so the easiest way in may be lower. It lay 4.3 Å from the slab, and at -0.12 eV against the free molecule in rev-vdW-DF2. So no clear barrier over the gas was seen, but the potential may hide one further in.", "in_rev-vdW-DF2": {"bonded": "Ir to 5 Ir; C to 1 Ir (×6)", "bonded_on_the_clean_face": "Ir to 5 Ir; C to 1 Ir (×6); H to 1 Ir", "bonds_to_the_slab_Å": {"Ir1–Ir(s)": [2.62, 2.66, 2.68, 2.86, 2.87], "C5–Ir(s)": [2.19], "C8–Ir(s)": [2.13], "C14–Ir(s)": [2.25], "C16–Ir(s)": [2.19], "C18–Ir(s)": [2.17], "C20–Ir(s)": [2.3]}, "own_bonds_Å": {"Ir1–C2": 2.17, "C2–C5": 1.52, "Ir1–C11": 2.15, "C8–C11": 1.5, "C14–C16": 1.44, "C16–C18": 1.49, "C18–C20": 1.44, "Ir1–C22": 2.11, "C14–C22": 1.48, "C20–C22": 1.48}, "bader_charge_e": -0.39, "bader_charges_e": {"Ir1": 0.36, "C2": -0.12, "C5": -0.1, "C8": -0.11, "C11": -0.09, "C14": -0.09, "C16": -0.1, "C18": -0.1, "C20": -0.09, "C22": -0.08}, "work_function_eV": {"the_layer_alone": 4.24, "with_it": 3.99}, "wavenumbers_cm-1": "83 107 124 145 165 174 187 203 230 270 312 326 349 352 404 408 432 466 493 591 644 655 673 713 750 755 760 787 789 841 889 923 929 953 974 979 988 996 1007 1028 1034 1038 1044 1128 1130 1192 1200 1225 1260 1281 1335 1356 1363 1370 1382 1403 2710 2853 2864 2882 2916 2924 2976 2984 3030 3080 3106 3112 3142", "to_the_nearest_spectators_Å": ["H7–H(l) 2.08", "H15–H(l) 2.26", "C5–C(l) 2.75"]}, "doubts": ["Some of these results are doubtful; see the notes after them."], "notes_on_the_results": {"doubts": ["Ir(C2H4)2(Cp)* has a ring that lies on the surface, and holds its Ir by only one carbon, so it's well on the way to splitting.", "Ir(C2H4)2(Cp)* on the clean face has a ring that lies on the slab, and holds its Ir by only one carbon, so it's well on the way to splitting.", "In rev-vdW-DF2 1 of 5 starts of Ir(C2H4)2(Cp)* on the clean face didn't stay as they were. The lowest of those became Ir(CH2CH)(C2H4)(Cp)* + H*, 0.21 eV above the given state, which may be short-lived.", "On PET-MAD 14 of 112 starts of Ir(C2H4)2(Cp)* on the clean face broke up, so it may split as it lands. Its state is only the lowest that stayed whole."]}, "run_times": ["a search for a fragment's layers with the learned potential PET-MAD (220 atoms): 7,544 s on 16 vCPUs (AMD EPYC).", "anneals by molecular dynamics, and relaxations with a learned potential, and not DFT (150 atoms): 92 s on one shared H100.", "relaxations with a learned potential, and not DFT, 2 runs (150 to 173 atoms): 2 to 3 s each on one shared H100.", "rev-vdW-DF2 relaxation of a slab in our DFT code, 9 runs (150 to 173 atoms): 554 to 1,419 s each on 16 vCPUs (AMD EPYC, Intel Xeon).", "rev-vdW-DF2 single point on a slab in our DFT code, with a search for lower electronic states, 7 runs (150 to 173 atoms): 77 to 1,475 s each on 16 vCPUs (AMD EPYC, Intel Xeon).", "a search for a fragment's poses with the learned potential PET-MAD (143 atoms): 3,011 s on 16 vCPUs (Intel Xeon).", "a search for a fragment's poses among spectators with the learned potential PET-MAD (173 atoms): 2,314 s on 16 vCPUs (Intel Xeon).", "a search for spectators' places around a held fragment with the learned potential PET-MAD (173 atoms): 267 s on 16 vCPUs (AMD EPYC).", "r²SCAN+rVV10 single point on a slab in our DFT code, with a search for lower electronic states, 4 runs (150 to 173 atoms): 267 to 862 s each on 16 vCPUs (AMD EPYC, Intel Xeon).", "optB88-vdW single point on a slab in our DFT code, with a search for lower electronic states, 4 runs (150 to 173 atoms): 145 to 419 s each on 16 vCPUs (AMD EPYC, Intel Xeon).", "RPBE single point on a slab in our DFT code, with a search for lower electronic states, 4 runs (150 to 173 atoms): 76 to 117 s each on 16 vCPUs (AMD EPYC, Intel Xeon).", "rev-vdW-DF2 force constants of an adsorbate by finite differences in our DFT code, 4 runs (173 atoms): 1,411 to 4,584 s each on 16 vCPUs (AMD EPYC, Intel Xeon).", "rev-vdW-DF2 relaxation with a molecule's height held in our DFT code, with the learned potential PET-MAD choosing the steps, 2 runs (173 atoms): 648 to 1,065 s each on 16 vCPUs (AMD EPYC)."]}